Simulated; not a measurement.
{"film": "amorphous InGaZnO₄ (cooled at 3 K/ps)", "defect": "one added Cl", "method": "Plane-wave PAW DFT in our DFT code, at the one k-point (¼, ¼, ¼) and at the film's own fixed lattice. r²SCAN found the structures, with the middle of a smooth cutoff at 330 eV in the searches and then at 540 eV. HSE06, DD-PBE0 and HISS are single points at those structures, at 510 eV. DD-PBE0 has 1/ε∞ = 0.275 of exact exchange, by the film's calculated ε∞, and HISS is a double range-separated hybrid. An even number of electrons was relaxed without spin, and then tested for a lower magnetic state in r²SCAN, but not in the hybrids. \"HSE06, relaxed\" is no single point, but has each structure converged again in HSE06. At each charge DFT relaxed starting structures about the site. Where a first round of those gave a form of the wanted sort, with an even number of electrons, a learned potential proposed more. The lowest form of that sort was taken, which needn't be the lowest in the cell. Where hops were searched, it then settled, step by step, into any lower minimum that it reaches with its charge kept, either over less than 0.2 eV or, if that minimum is no hop away, by a way no higher than its lowest hop. The film wasn't annealed about it. Only the ion Cl⁻ was searched, between the film's atoms or in the place of an O that it pushes out. The first starts lay within about 3.5 Å of the chosen O, and were followed wherever they relaxed to. A formation energy has the Fermi level at the same method's conduction edge, counts Cl from ½Cl₂ at rest, and has Kumagai and Oba's correction for a charge's images. A site that has no such form, as one that traps nothing, has no value. Two sites that lead to one form count once. Each quantity is over the sites that have it in all the methods shown, if there are at least four, and a method that lacks over a fifth of its sites isn't shown. Any groups are by the metals about the defect's anion, or for a level or a filling about the O that was taken out.", "film's_making": "The film is modelled by 8 cubic, periodic and stoichiometric cells of 168 atoms, with no surface and no hydrogen of their own. A learned potential cooled each from a melt, at 3 K/ps from 1,900 to 700 K, at no pressure. r²SCAN relaxed the cells to zero pressure, though a cube keeps a shear stress of about 1 GPa, and aged them: it put a vacancy (neutral, and +2) or a proton at each O, or a hydride beside each metal atom, relaxed, undid that and relaxed again, and kept any form that was over 0.04 eV lower with no O–O or metal–metal bond. A wider search can still find lower ones. A sputtered or ALD film isn't made so, and its structure may differ.", "known_errors": {"levels": "At 30 sites of ten such defects in three compositions, r²SCAN's search was repeated with up to twice the starts and other random shakes. Of their 55 forms, 51 kept their energy within 0.05 eV. The other four differed by 0.3 to 0.5 eV (20 to 35% of r²SCAN's mean gap), two each way, so a search can miss a lower form. In cells four times as large, relaxed again in r²SCAN at the lower cutoff and with no new search, 55 formation energies moved by 0.13 eV, and 39 levels by 0.12 (root mean squares; both about 9% of that gap). Those of charged added O, of two holes and of two trapped electrons moved by up to 0.5. At the same structures, 16 r²SCAN levels differed in VASP by 0.04 eV, and 47 formation energies by 0.08 (root mean squares; 3 and 6% of that gap)."}, "lab_check": {"levels": "No energy or level of this defect in an amorphous film was compared with a measurement, so those and their trends with composition are unchecked. In crystals, the enthalpies of making ZnCl₂, GaCl₃ and InCl₃ from their metals' oxides and Cl₂, with O₂ given off, were compared with measured ones, at 298 K and with r²SCAN's harmonic modes. HSE06's were 0.06 eV off for each Cl (a root mean square; 25% of these small enthalpies), within our bar of 0.2 eV, r²SCAN's 28%, DD-PBE0's 24% and HISS's 9%. HSE06's changes between metals were off by 12% of the measured changes, within our bar of 50%. None has dispersion, which would lower these open crystals, so errors may cancel there. HSE06's gap of amorphous InGaZnO₄ is 21% under measured ones, and DD-PBE0's and HISS's are 8 to 9% over."}, "density_g/cm³": 5.88, "sites": "8 in 8 cells, each an O that was chosen at random, apart from its cell's others", "of_which_had_their_hops_searched,_and_so_could_settle_lower": 8, "mean_gap_eV": {"r²SCAN": 1.47, "HSE06": 2.59, "DD-PBE0": 3.54, "HISS": 3.52, "HSE06, relaxed": 2.65}, "the formation energy at charge −1, in eV": {"sites": 8, "mean": {"r²SCAN": -0.81, "HSE06": -0.64, "DD-PBE0": -1.09, "HISS": -1.18, "HSE06, relaxed": -0.67}, "standard_deviation": {"r²SCAN": 0.31, "HSE06": 0.35, "DD-PBE0": 0.35, "HISS": 0.38, "HSE06, relaxed": 0.35}, "least": {"r²SCAN": -1.14, "HSE06": -0.95, "DD-PBE0": -1.4, "HISS": -1.55, "HSE06, relaxed": -0.99}, "most": {"r²SCAN": -0.26, "HSE06": 0.04, "DD-PBE0": -0.39, "HISS": -0.4, "HSE06, relaxed": 0.01}}}